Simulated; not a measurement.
{"formula": "CsTlRuF6", "space_group": "Imm2", "property": "effective masses", "method": {"name": "r²SCAN without spin–orbit coupling or phonons, as the bare bands' conductivity masses, averaged over each edge's carriers at 300 K", "program": "The DFT code and BoltzTraP2 26.3.1"}, "notes": ["A carrier's mass is the harmonic mean over directions.", "The distance to the next band is the least at one k-point, among the states within 0.1 eV of the edge.", "The masses are averaged over magnetic domains.", "Spin–orbit coupling on its heavy atoms can change the masses markedly.", "The moments are held in their order, which a real crystal may have lost at 300 K. Another order, even of nearly the same energy, can halve or double a heavy mass.", "Values are capped at 50 mₑ. A heavier mass is only rough, and the interpolation's noise can make it far too light.", "The remaining notes are on the crystal's structure and ground state.", "The magnetic orders were compared without spin–orbit coupling, which is strong on Ru, and can change which is lowest.", "r²SCAN can choose the wrong magnetic order, or give one to a crystal that really has none."], "caution": "Some of these results are doubtful; see the notes after them.", "structure": {"cell": {"a": 6.078, "b": 11.261, "c": 11.142}, "sites": [["Cs", "2a", 0, 0, 0], ["Cs", "2b", 0, 0.5, 0.1197], ["Tl", "4d", 0, 0.1712, 0.3501], ["Ru", "4d", 0, 0.2386, 0.7274], ["F", "4d", 0, 0.128, 0.6006], ["F", "4d", 0, 0.3451, 0.8589], ["F", "8e", 0.2335, 0.3283, 0.651], ["F", "8e", 0.236, 0.1486, 0.8062]], "relaxed_in": "r²SCAN", "starting_structure": "a calculated one from the Alexandria database"}, "values": {"electron_mass_mₑ": "over 50", "electron_masses_by_direction_mₑ": {"along c": "over 50", "along b": "over 50", "along a": "over 50"}, "electron_density_of_states_mass_mₑ": 21, "effective_density_of_conduction_states_at_300_K_per_cm3": 2.5e+21, "distance_to_the_next_conduction_band_of_its_spin_eV": 0.0, "hole_mass_mₑ": "over 50", "hole_masses_by_direction_mₑ": {"along b": "over 50", "along c": "over 50", "along a": "over 50"}, "hole_density_of_states_mass_mₑ": 24, "effective_density_of_valence_states_at_300_K_per_cm3": 2.9e+21, "distance_to_the_next_valence_band_of_its_spin_eV": 0.02}, "ground_state": {"method": "r²SCAN", "program": "dft", "energy_above_hull_meV_per_atom": 36, "magnetic_order": "antiferromagnetic", "kind_of_order_is_decided_in_this_method": false}, "notes_on_the_results": {"notes": ["Electrons: 140 mₑ along c, 160 along b and 240 along a, with a harmonic mean of 170. Their density-of-states mass, with all bands and valleys, is 21.3 mₑ. At the edge's own wavevector, the next band of its spin lies 0.04 eV higher. Among the states within 0.1 eV of the edge, that vertical distance falls to zero.", "Holes: 1100 mₑ along b, 1100 along c and 1400 along a, with a harmonic mean of 1200. Their density-of-states mass, with all bands and valleys, is 23.7 mₑ. At the edge's own wavevector, the next band of its spin lies 0.04 eV lower. Among the states within 0.1 eV of the edge, that vertical distance falls to about 0.02 eV.", "The gap of these bands, 0.73 eV, is well under HSE06's, 2.53, so their edges may be other states than the real ones, or have other shapes.", "The magnetic cell is twice as large as the crystal's primitive cell. That folds the bands, so the next band can be the same one, brought from another wavevector.", "A check of the slopes at some points suggests that the interpolation makes the electrons about 9% too heavy.", "The remaining notes are on the crystal's structure and ground state.", "The crystal's relaxation began in space group P312 with 9 atoms in the primitive cell, and didn't keep that symmetry.", "The magnetic order is undecided, since the lowest states are too close to rank with confidence.", "The pattern of the opposed spins is in doubt, since the order that was lowest in rougher runs seems to lack a change of structure by which the ground state gained.", "Without a U, the gap in r²SCAN of a compound with moments on an open d shell can be several times too narrow."], "on_the_method": {"known_error": "We have no test on magnets or on bands as narrow as its electrons' and holes', whose masses depend strongly on the functional, and whose real carriers often hop as small polarons."}}, "run_times": {"this_property": ["r²SCAN single point with band energies, 5 runs (36 atoms, 96 k-points, spin-polarised): from 1.9 min (bands at 2 k-points) to 21 min (bands at 320 k-points) on 16 vCPUs (Intel Xeon), summing to 46 min.", "BoltzTraP2, band interpolation and Boltzmann transport (36 atoms, 12 bands, 25 irreducible k-points): 3 s on 4 vCPUs (AMD EPYC).", "Together these used 12 vCPU-hours."]}}